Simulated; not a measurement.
{"formula": "FeAlTiO5", "space_group": "Cmc2_1", "property": "band gap", "method": {"name": "HSE06, without phonons or spin–orbit coupling", "program": "dft", "known_error": "In our tests on 44 magnetic insulators of 3d metals, HSE06 missed the measured gap, mostly an edge of absorption, by 0.7 eV on average, and was usually too wide."}, "notes": ["Whether the gap is direct is judged in the zone of the magnetic cell, which is twice as large as the crystal's primitive cell and folds its bands.", "Excitations within a partly filled d shell can absorb light far below this gap.", "The remaining notes are on the crystal's structure and ground state.", "r²SCAN+U can choose the wrong magnetic order, or give one to a crystal that really has none."], "structure": {"cell": {"a": 3.699, "b": 9.676, "c": 9.662}, "sites": [["Fe", "4a", 0, 0.1381, 0], ["Al", "4a", 0, 0.1886, 0.3215], ["Ti", "4a", 0, 0.1321, 0.6359], ["O", "4a", 0, 0.0482, 0.1908], ["O", "4a", 0, 0.0537, 0.4549], ["O", "4a", 0, 0.2558, 0.8159], ["O", "4a", 0, 0.3039, 0.4912], ["O", "4a", 0, 0.314, 0.1575]], "relaxed_in": "r²SCAN+U (U = 2.5 eV on Fe and 1.4 eV on Ti)", "starting_structure": "a calculated one from the Materials Project"}, "values": {"band_gap_eV": 3.69, "gap_type": "indirect", "least_direct_gap_eV": 3.83, "sizes_of_the_largest_moments_within_atomic_spheres_μB": {"Fe": 3.92, "O": 0.14}}, "ground_state": {"method": "r²SCAN+U", "program": "dft", "energy_above_hull_meV_per_atom": 37, "band_gap_eV": 2.72, "magnetic_order": "antiferromagnetic"}, "run_times": {"this_property": ["HSE06 single point with band energies (32 atoms, 24 k-points, bands at 7 k-points, spin-polarised): 2.1 min on 16 vCPUs (AMD EPYC)."]}}